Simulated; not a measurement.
{"film": "amorphous CaMgSi₂O₆", "gas": "N₂", "method": "Plane-wave PAW DFT in VASP 6.6.1, at Γ, in fixed periodic cells with one neutral molecule or atom of the gas. The learned potential PET-MAD-S 1.6, with D3, proposed the sites and paths, and chose the optimiser's steps. Any structure here was then relaxed on r²SCAN+rVV10's own forces, with a cutoff of 400 eV and VASP's standard PAW datasets for most non-metals. Those settings also gave the vibrations, and leave multiple bonds such as N₂'s about 1% too long. Energies are single points at those structures, with more accurate datasets and a cutoff of 600 eV, in r²SCAN+rVV10, rev-vdW-DF2, PBE0-D3(BJ) and r²SCAN. The last lacks long-range dispersion, and any of them may prefer another site or path than the first's. Spin is assumed to be absent. Energies have no zero-point or thermal term, unless they say so.", "cells": "The film is modelled by 6 periodic cells, with no surface, which were chosen from 8 for a low energy, a wide gap and few dangling bonds. First the learned potential PET-MAD-S 1.6 quenched them from the melt at a median of about 70 K/ps, with springs to keep hot anions from pairing. r²SCAN, in an earlier build of our DFT code, then aged each by keeping whichever of over 100 local disturbances lowered it, and r²SCAN+rVV10 relaxed it to zero stress. This case tried 5 of them, with their atoms relaxed again in VASP.", "check_against_measurements": "This case has no verdict of its own. r²SCAN+rVV10's medians, with zero-point energy, were compared with measurements by marks that were set beforehand. For He, Ne, H₂, O₂, Ar and N₂ in plain, melt-quenched amorphous SiO₂ they're 0.07 eV from silica glass's heats of solution on average, and five bind too strongly. That passes the mark of 0.1 eV, but is 64% of their mean size, so it shows little more than that they're small. SiO₂ of ordinary density that was built by bond switching does the same.", "known_errors": "These are in r²SCAN+rVV10, with percentages of the values' mean size. A case's cells scatter by 0.12 eV (33%) on average, as a standard deviation, so a median of five is itself rough. In cells of 22 films, nearly all of light elements, eight k-points, relaxing at the final settings, or single points in a second code (our DFT code) each moved the value by at most 0.006 eV (under 2%) on average, as did eight copies of the cell with one molecule, in the learned potential. A harder search from another seed found a site more than 0.05 eV lower in 1 of 30 cells, by 0.38 eV (57% of that one).", "film_alone": {"atoms_in_a_cell": {"Ca": 11, "Mg": 11, "O": 66, "Si": 22}, "density_g_per_cm3": 2.78, "median_gap_at_Γ_eV": {"r²SCAN+rVV10": 4.52, "rev-vdW-DF2": 3.96, "PBE0-D3(BJ)": 6.47, "r²SCAN": 4.63}}, "definitions": "A cell's energy of solution is that of moving one molecule or atom from the vacuum to the lowest site found in that cell, and is negative where it binds. The gas has to stay whole, with no new covalent bond, though it may bind to a metal's ion, and H₂O, NH₃, HF and H₂ to any cation. The potential relaxed it from dozens of starts in each cell, and r²SCAN+rVV10 from the lowest few of those. A real film also has rare sites that cells so small lack, which could hold the first of a gas more tightly. The gas's vibrations are harmonic, with the film held. One whose force constant is negative or under 0.05 eV/Å² is listed as soft, and is raised to that wherever it's used. The film's strain energy is that of its atoms as they stand, with the gas taken away, minus the relaxed film's. Two of the film's atoms count as bonded up to 0.33 Å beyond their covalent radii's sum, but not a metal to a metal, Si or Ge, nor two cations that only share an edge. A bond is listed as broken or made only if their distance also changes by more than 0.5 Å.", "cells_with_a_value": 5, "free_gas_in_r²SCAN+rVV10": {"bonds_Å": [1.111], "wavenumbers_per_cm": [2500]}, "median_energy_of_solution_eV": {"r²SCAN+rVV10": 0.49, "rev-vdW-DF2": 0.68, "PBE0-D3(BJ)": 0.6, "r²SCAN": 0.79}, "methods_with_dispersion_agree": {"on_the_sign": true, "spread_eV": 0.19, "as_a_percent_of_r²SCAN+rVV10's": 39}, "r²SCAN+rVV10's_median_with_the_gas's_zero-point_energy_eV": 0.56, "by_cell": {"cell 1": {"energy_above_the_free_gas_eV": {"r²SCAN+rVV10": 0.61, "rev-vdW-DF2": 0.86, "PBE0-D3(BJ)": 0.63, "r²SCAN": 0.9}, "r²SCAN+rVV10": {"zero-point_energy_above_the_free_gas's_eV": 0.05, "gas's_wavenumbers_per_cm": [90, 140, 200, 240, 260, 2460], "gas's_bonds_Å": [1.115], "nearest_contacts_Å": "N···O 2.60, N···O 2.60, N···O 2.65, N···O 2.70, N···Ca 2.71, N···O 2.86", "gas's_Bader_charge": -0.05, "from_its_centre_to_the_untouched_film's_nearest_atom_Å": 2.09, "film's_largest_move_Å": "O 0.82", "film's_strain_energy_eV": 0.33, "film's_bonds_changed": {"broken": {"Ca–O": 1, "Mg–O": 1}}, "gas's_atoms_from_its_centre_Å": "N -0.45 -0.33 -0.01; N 0.45 0.33 0.01", "film's_atoms_within_4_Å_of_that_centre": "Ca 1.36 -1.92 1.25; O -0.88 1.73 1.90; O 0.84 -2.55 -0.71; O -1.73 0.28 -2.18; O 1.11 1.42 -2.26; O -2.09 2.23 -0.29; O 1.77 -0.04 2.52; Si -2.35 1.72 1.28; Mg -0.18 0.48 3.20; O 2.56 -0.84 -2.02; O -0.33 -1.52 3.02; Si -2.48 1.70 -1.78; Si 1.83 0.22 -2.99; O -3.28 0.41 1.26; O 2.60 2.17 1.07; Si -2.52 -1.17 -2.24; O -1.55 -2.45 -2.11; Si -0.14 -3.16 -1.73; Si 2.45 1.43 2.56; O -3.47 -1.33 -0.91; O 0.78 -0.62 -3.86"}}, "cell 2": {"energy_above_the_free_gas_eV": {"r²SCAN+rVV10": 0.53, "rev-vdW-DF2": 0.68, "PBE0-D3(BJ)": 0.75, "r²SCAN": 0.87}, "r²SCAN+rVV10": {"zero-point_energy_above_the_free_gas's_eV": 0.06, "gas's_wavenumbers_per_cm": [110, 160, 190, 280, 310, 2470], "gas's_bonds_Å": [1.112], "nearest_contacts_Å": "N···Mg 2.33, N···Mg 2.52, N···O 2.54, N···O 2.57, N···O 2.71, N···O 2.71", "gas's_Bader_charge": -0.1, "from_its_centre_to_the_untouched_film's_nearest_atom_Å": 1.94, "film's_largest_move_Å": "O 0.83", "film's_strain_energy_eV": 0.44, "film's_bonds_changed": {"made": {"Ca–O": 2}}, "gas's_atoms_from_its_centre_Å": "N 0.53 -0.17 -0.01; N -0.53 0.17 0.01", "film's_atoms_within_4_Å_of_that_centre": "Mg 1.49 1.54 -1.58; O 1.60 2.14 0.25; O -0.48 1.86 -1.89; O -1.06 -1.80 1.79; Mg 2.64 -1.17 -0.03; O -0.79 -2.86 -0.56; Si -0.15 -2.88 0.96; O 1.43 -2.61 0.79; Si -2.10 -0.62 2.25; O -1.19 0.59 2.86; O 1.03 -1.93 -2.29; O -3.10 -0.16 1.13; Si -1.44 0.97 -2.83; O 3.12 0.49 -1.16; O -0.77 -0.46 -3.25; Ca -3.15 1.66 -0.23; O 3.13 -0.32 1.76; O -0.40 3.08 1.88; Si 0.94 3.35 1.04; O 1.05 -0.64 3.48; Si 0.77 -0.89 -3.58; Si 0.01 -3.23 -1.95; O -2.94 0.66 -2.35; O 1.56 0.56 -3.59"}}, "cell 3": {"energy_above_the_free_gas_eV": {"r²SCAN+rVV10": 0.49, "rev-vdW-DF2": 0.68, "PBE0-D3(BJ)": 0.6, "r²SCAN": 0.79}, "r²SCAN+rVV10": {"zero-point_energy_above_the_free_gas's_eV": 0.07, "gas's_wavenumbers_per_cm": [150, 170, 230, 270, 280, 2500], "gas's_bonds_Å": [1.11], "nearest_contacts_Å": "N···O 2.43, N···Ca 2.51, N···O 2.52, N···Ca 2.55, N···O 2.64, N···O 2.79", "gas's_Bader_charge": -0.07, "from_its_centre_to_the_untouched_film's_nearest_atom_Å": 2.26, "film's_largest_move_Å": "O 0.34", "film's_strain_energy_eV": 0.3, "film's_bonds_changed": "none", "gas's_atoms_from_its_centre_Å": "N -0.32 0.44 -0.09; N 0.32 -0.44 0.09", "film's_atoms_within_4_Å_of_that_centre": "O -1.47 -0.75 -1.86; O 0.66 -0.02 2.54; O 2.79 0.24 -0.58; Ca 2.39 -1.35 1.19; Ca 1.68 1.90 -1.68; O 0.86 0.14 -2.96; Ca -1.96 2.37 -0.41; O -1.59 -1.62 2.13; O 0.22 3.16 -0.39; O -2.98 0.39 1.19; Si -0.15 -1.34 2.98; Si -0.54 -0.60 -3.20; Si -2.98 -1.23 1.39; O -2.91 -2.02 -0.06; Si -2.86 -1.56 -1.64; O -1.80 2.61 1.84; Ca 0.09 2.03 3.06; O 0.79 -2.59 2.50; O -0.13 -3.87 -0.55; Si -2.80 1.49 2.44"}}, "cell 4": {"energy_above_the_free_gas_eV": {"r²SCAN+rVV10": 0.13, "rev-vdW-DF2": 0.25, "PBE0-D3(BJ)": 0.19, "r²SCAN": 0.44}, "r²SCAN+rVV10": {"zero-point_energy_above_the_free_gas's_eV": 0.05, "gas's_wavenumbers_per_cm": [90, 120, 170, 230, 240, 2470], "gas's_bonds_Å": [1.113], "nearest_contacts_Å": "N···O 2.63, N···O 2.66, N···O 2.71, N···O 2.88, N···O 2.89, N···Ca 2.91", "gas's_Bader_charge": -0.06, "from_its_centre_to_the_untouched_film's_nearest_atom_Å": 2.45, "film's_largest_move_Å": "O 0.29", "film's_strain_energy_eV": 0.17, "film's_bonds_changed": "none", "gas's_atoms_from_its_centre_Å": "N -0.04 0.37 0.41; N 0.04 -0.37 -0.41", "film's_atoms_within_4_Å_of_that_centre": "O 2.41 1.09 -0.48; O -1.83 -0.87 1.90; O -2.55 -0.90 -0.75; O 2.31 -1.19 1.18; O -2.04 2.22 -0.53; O 1.14 1.52 -2.55; Si 3.14 0.06 0.56; Si -3.01 -0.74 0.79; Si 1.85 2.39 -1.33; Ca -1.23 -2.94 -0.93; O 0.84 3.41 -0.63; Ca -2.77 0.87 -2.15; Ca 1.82 -0.97 -2.97; O 0.63 -2.86 -2.34; Si -2.88 2.26 0.82; Mg -2.16 0.82 3.03; O -3.55 0.79 1.27; Mg 2.20 -3.12 0.92"}}, "cell 5": {"energy_above_the_free_gas_eV": {"r²SCAN+rVV10": -0.39, "rev-vdW-DF2": -0.27, "PBE0-D3(BJ)": -0.33, "r²SCAN": -0.11}, "r²SCAN+rVV10": {"zero-point_energy_above_the_free_gas's_eV": 0.05, "gas's_wavenumbers_per_cm": [100, 130, 150, 190, 200, 2500], "gas's_bonds_Å": [1.11], "nearest_contacts_Å": "N···Mg 2.64, N···Ca 2.79, N···O 2.83, N···O 2.86, N···O 2.87, N···O 2.95", "gas's_Bader_charge": -0.03, "from_its_centre_to_the_untouched_film's_nearest_atom_Å": 2.71, "film's_largest_move_Å": "O 0.14", "film's_strain_energy_eV": 0.04, "film's_bonds_changed": "none", "gas's_atoms_from_its_centre_Å": "N 0.55 0.07 0.00; N -0.55 -0.07 0.00", "film's_atoms_within_4_Å_of_that_centre": "O 0.39 -2.33 1.49; O 0.40 2.07 2.06; O -1.94 1.28 -2.10; Mg 2.93 -0.14 1.11; O -1.69 0.60 2.64; O 0.48 2.19 -2.30; Ca -3.03 -0.32 1.24; O -0.51 -3.20 -0.83; O 1.97 -0.70 2.77; Si -0.72 1.49 -3.15; O -3.16 1.79 0.29; O 2.89 1.35 -1.77; O 2.91 1.74 1.40; O 3.54 -0.89 -0.51; Si -0.93 1.97 3.04; Si -0.03 -3.68 0.67; O -2.88 -2.40 0.03; O -0.25 0.08 -3.75; Si 1.54 -2.24 2.63; Si -2.09 -3.04 -1.24; Si -3.07 2.04 -1.27"}}}, "run_times": ["r²SCAN+rVV10 relaxation and vibrations of the free gas, in VASP (2 atoms): 443 s on 16 vCPUs (Intel Xeon).", "single points in r²SCAN+rVV10, then rev-vdW-DF2, then r²SCAN, then PBE0-D3(BJ), in VASP, 16 runs (2 to 112 atoms): 156 to 2,425 s each on 16 vCPUs (AMD EPYC, Intel Xeon).", "r²SCAN+rVV10 relaxation of the film alone, in VASP, 12 runs (110 atoms): 193 to 1,309 s each on 16 vCPUs (AMD EPYC, Intel Xeon).", "the search for sites and paths with the learned potential PET-MAD-S 1.6, 5 runs (112 atoms): 2,492 to 10,632 s each on 16 vCPUs (Intel Xeon).", "r²SCAN+rVV10 relaxation of the gas at a site, in VASP, 13 runs (112 atoms): 308 to 550 s each on 16 vCPUs (AMD EPYC, Intel Xeon).", "r²SCAN+rVV10 search for the saddle at a top, in VASP, 24 runs (112 atoms): 438 to 3,690 s each on 16 vCPUs (AMD EPYC, Intel Xeon).", "r²SCAN+rVV10 relaxations from both sides of the highest top, in VASP, 7 runs (112 atoms): 1,000 to 4,032 s each on 16 vCPUs (AMD EPYC).", "single points in r²SCAN+rVV10, in VASP, 10 runs (110 atoms): 225 to 545 s each on 16 vCPUs (AMD EPYC, Intel Xeon).", "r²SCAN+rVV10 vibrations of the gas in the held film, in VASP, 10 runs (112 atoms): 585 to 1,097 s each on 16 vCPUs (AMD EPYC, Intel Xeon)."]}